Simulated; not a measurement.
{"formula": "Th3Al2", "space_group": "P4/mbm", "property": "Bader charges", "method": {"name": "r²SCAN, with Bader's analysis of the density", "program": "our DFT code", "known_error": "In our tests on over 100 crystals, our DFT code's and VASP's mean charges of an element differed by 0.01 e in the median, and by about 0.3 e at most, in perchlorates, where our DFT code's match a calculation with all the electrons."}, "notes": ["Sites are numbered by element in the order of the structure's list, and are given only where an element's atoms differ by 0.05 e or more.", "A Bader charge is not an oxidation state: in a salt it's usually smaller, and in an alloy it also counts how the atoms share the space.", "Our own script averages the atoms' charges, and gives any maximum of the density on a bond between two like atoms of a non-metal or metalloid to those atoms.", "Electrons between the atoms, as in an electride, count as an atom's unless the density has a maximum there.", "The values leave out spin–orbit coupling.", "The remaining notes are on the crystal's structure and ground state.", "A real form can lie above another if it is made at high pressure or temperature. DFT can also misrank two forms, as r²SCAN puts rutile above anatase, and hcp Co above bcc."], "caution": "The crystal's structure or ground state is in some doubt; see the notes after the results.", "structure": {"cell": {"a": 8.6, "c": 3.721}, "sites": [["Th", "2a", 0, 0, 0], ["Th", "4h", 0.1819, 0.6819, 0.5], ["Al", "4g", 0.3879, 0.8879, 0]], "relaxed_in": "r²SCAN", "starting_structure": "a calculated one from the Materials Project"}, "values": {"mean_charges_e": {"Th": 0.66, "Al": -0.98}, "charges_of_unlike_sites_e": {"Th1": 0.37, "Th2": 0.8}, "mean_basin_volumes_Å3": {"Th": 29.7, "Al": 24.2}}, "ground_state": {"method": "r²SCAN", "program": "our DFT code", "energy_above_hull_meV_per_atom": 54, "magnetic_order": "none"}, "notes_on_the_results": {"notes": ["The remaining notes are on the crystal's structure and ground state.", "Another structure of this formula, one built by analogy with a form of Zr₃Al₂, in space group P4_2/mnm, lies 18 meV per atom below the crystal."]}, "run_times": {"this_property": ["Our DFT code, r²SCAN single point with Bader charges (10 atoms, 350 k-points): 33 s on 4 vCPUs (AMD EPYC)."]}}